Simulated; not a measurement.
{"formula": "Gd3Sn7", "space_group": "Cmmm", "property": "surface energy and work function", "of": {"face": "(1 1 0)", "terminations": ["Sn, with Gd at 0.43 Å, Sn at 0.83 Å and Sn at 1.25 Å beneath it as cut", "Sn, with Gd at 0.41 Å, Sn at 0.82 Å, Sn at 1.34 Å, Gd at 1.77 Å, Sn at 2.17 Å and Sn at 2.58 Å beneath it as cut"]}, "method": {"name": "r²SCAN on a slab", "program": "dft", "known_error": "In our r²SCAN tests on four faces of Fe and Ni, work functions were 0.25 to 1.0 eV too low, and Fe's mean surface energy matched measurement; other magnets' are untested."}, "notes": ["The slab was started in the crystal's magnetic order, and no other was tried at the face.", "The surface stress is rough: in our test on one face of a metal, it went from 0.8 to 1.9 N/m with the mesh and the thickness.", "The moments are sizes, for each element's outermost atoms, however deep those lie. Each is within a sphere whose radius is about 0.4 of its atom's shortest bond, so a change in that bond at the face changes the value by that alone.", "The cut breaks 16.5 Gd–Sn (3.13 to 3.40 Å) and 11.5 Sn–Sn (2.96 to 3.37 Å) bonds per nm², for the two new faces together.", "The slab's two sides differ, so its energy and stress are their means, and any pair of numbers is in the order of the terminations.", "The slab is bare and stoichiometric. A learned potential (PET-OMat, with Tb for Gd) chose its cut and starting positions, from which r²SCAN relaxed it, with its middle held. A reconstruction may have been missed, and no other thickness was tried.", "The values leave out spin–orbit coupling.", "The remaining notes are on the crystal's structure and ground state.", "r²SCAN can choose the wrong magnetic order in a metal."], "values": {"mean_surface_energy_J_per_m2": 0.81, "work_function_eV": [4.11, 3.88], "mean_tensile_surface_stress_averaged_over_directions_N_per_m": 1.5, "outer_atoms_move_out_from_slab_middle_A": [{"Sn": 0.04}, {"Sn": -0.08}], "moment_within_spheres_of_topmost_atoms_μB": [{"Gd": 7.17}, {"Gd": 7.16}], "their_moment_within_spheres_in_the_crystal_μB": [{"Gd": 7.17}, {"Gd": 7.15}]}, "structure": {"cell": {"a": 4.4, "b": 26.92, "c": 4.454}, "sites": [["Gd", "2a", 0, 0, 0], ["Gd", "4j", 0, 0.3128, 0.5], ["Sn", "2c", 0.5, 0, 0.5], ["Sn", "4i", 0, 0.2133, 0], ["Sn", "4i", 0, 0.4039, 0], ["Sn", "4j", 0, 0.0948, 0.5]], "relaxed_in": "r²SCAN", "starting_structure": "a measured one from the Crystallography Open Database", "slab": {"atoms": 40, "thickness_A": 17.4, "surface_cell": {"a": 4.45, "b": 13.64, "gamma": 90.0}}}, "ground_state": {"method": "r²SCAN", "program": "dft", "energy_above_hull_meV_per_atom": 7, "magnetic_order": "antiferromagnetic"}, "notes_on_the_results": {"notes": ["Another cut of this face gives 0.82 J/m².", "Another cut of this face gives 0.83 J/m², as the mean of its two sides."]}, "run_times": {"this_property": ["The learned potential PET-OMat, first guess at the structure, which DFT may not use (20 atoms): 10 s on 4 vCPUs (AMD EPYC).", "The learned potential PET-OMat, screening and relaxations of candidate slabs, 3 runs (at most 96 atoms): from 44 s (1 face) to 3.4 min (12 faces) on 16 vCPUs (AMD EPYC), summing to 5.4 min.", "r²SCAN relaxation in a fixed cell, 4 runs (spin-polarised, cell with vacuum): from 64 s (20 atoms, 45 k-points, 5 steps) to 6.5 min (60 atoms, 15 k-points, 6 steps) on 16 vCPUs (AMD EPYC), summing to 17 min.", "r²SCAN relaxation in a fixed cell (80 atoms, 15 k-points, spin-polarised, cell with vacuum, 6 steps): 7.4 min on 32 vCPUs (AMD EPYC).", "r²SCAN single point, 8 runs (spin-polarised): from 55 s (20 atoms, 91 k-points, cell with vacuum) to 9.2 min (60 atoms, 28 k-points, cell with vacuum) on 16 vCPUs, summing to 31 min.", "r²SCAN single point (80 atoms, 28 k-points, spin-polarised, cell with vacuum): 8.2 min on 32 vCPUs (Intel Xeon).", "Together these used 22 vCPU-hours.", "These runs were for 5 cuts of its faces together."]}}